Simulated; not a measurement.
{"formula": "RaLa2Mn2O7", "space_group": "I4/mmm", "property": "Bader charges", "method": {"name": "r²SCAN+U (U = 1.7 eV on Mn), with Bader's analysis of the density", "program": "our DFT code", "known_error": "In our tests on over 100 crystals, our DFT code's and VASP's mean charges of an element differed by 0.01 e in the median, and by about 0.3 e at most, in perchlorates, where our DFT code's match a calculation with all the electrons."}, "notes": ["Sites are numbered by element in the order of the structure's list, and are given only where an element's atoms differ by 0.05 e or more.", "A Bader charge is not an oxidation state: in a salt it's usually smaller, and in an alloy it also counts how the atoms share the space.", "Our own script averages the atoms' charges, and gives any maximum of the density on a bond between two like atoms of a non-metal or metalloid to those atoms.", "Electrons between the atoms, as in an electride, count as an atom's unless the density has a maximum there.", "The values leave out spin–orbit coupling.", "The remaining notes are on the crystal's structure and ground state.", "Nearly all the compounds of Ra from which the hull is built are copies of like elements' compounds, so a missing competing phase is likelier than usual.", "r²SCAN+U can choose the wrong magnetic order, or give one to a crystal that really has none."], "caution": "The crystal's structure or ground state is in some doubt; see the notes after the results.", "structure": {"cell": {"a": 3.972, "c": 20.803}, "sites": [["Ra", "2a", 0, 0, 0], ["La", "4e", 0, 0, 0.1824], ["Mn", "4e", 0, 0, 0.4006], ["O", "2b", 0, 0, 0.5], ["O", "4e", 0, 0, 0.2947], ["O", "8g", 0, 0.5, 0.1075]], "relaxed_in": "r²SCAN+U (U = 1.7 eV on Mn)", "starting_structure": "a guess, made by putting other elements into another crystal's structure, with its cell estimated from like compounds, by learned potentials and a fit to DFT's volumes"}, "values": {"mean_charges_e": {"Ra": 1.61, "La": 2.11, "Mn": 1.76, "O": -1.34}, "charges_of_unlike_sites_e": {"O1": -1.33, "O2": -1.38, "O3": -1.31}, "mean_basin_volumes_Å3": {"Ra": 23.2, "La": 18.3, "Mn": 7.8, "O": 12.7}}, "ground_state": {"method": "r²SCAN+U", "program": "our DFT code", "energy_above_hull_meV_per_atom": 8, "magnetic_order": "ferromagnetic", "kind_of_order_is_decided_in_this_method": false}, "notes_on_the_results": {"notes": ["The remaining notes are on the crystal's structure and ground state.", "The magnetic order is undecided, since the lowest states are too close to rank with confidence.", "The Mn ions lie on a symmetry axis and, by a rough count from the net moment, may have their d level partly filled, and no run started from a Jahn–Teller distortion that alternates from ion to ion. So r²SCAN+U could have missed a gap that needs such a distortion, or an order of the orbitals or charges.", "The crystal comes out as a metal with its U, which suits insulators: a U favours moments, and an order of charges or orbitals that would open a gap can be missed."]}, "run_times": {"this_property": ["Our DFT code, r²SCAN+U single point with Bader charges (12 atoms, 784 k-points, spin-polarised): 47 s on 16 vCPUs (Intel Xeon)."]}}